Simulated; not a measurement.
{"formula": "BaSr3Ir", "space_group": "Pmn2_1", "property": "orbital make-up of the electronic states", "method": {"name": "r²SCAN+rVV10, with Löwdin's projections of the states", "program": "our DFT code", "known_error": "In our tests on 61 crystals, our DFT code and VASP agreed within 0.05 eV on a centre and 1 point on a share nine times in ten, but another choice of orbitals often changes a share by 10 to 60% of itself, and typically moves a centre by 0.1 eV, or by 0.3 for an early metal's d and 0.7 for a metal's p."}, "notes": ["Our DFT code projects the states on free atoms' orbitals, made orthogonal by Löwdin's method, and our own script averages over energy, so counts and shares are approximate.", "A shell's centre is the mean energy of the middle 80% of its filled states, over all its element's atoms, and its marks are the means around their 10% and 90% points. Its count includes its share of the bonds, so a formally empty shell has one too.", "Energies are from the Fermi level, and states are counted down to −12 eV, or −17 for Ba 5p. A shell may have gaps between its marks, so its centre is a mean and needn't be a level. Weight in a distant band can pull a mark far out, and the centre too.", "Densities of states are of both spins, and are converged to about 5%, except beside narrow peaks and in dips. Those at the Fermi level are averaged over about 0.1 eV, so beside a steep edge they take in its tail.", "The rest of the states lies in shells that aren't named, such as most elements' outer s, or in no orbital, as between the atoms. Most metals' empty p shells aren't projected on, so their neighbours' counts and shares take in part of that weight.", "The empty d shells of Ba and Sr are projected on for the shares, and not for the counts.", "The d shells of Ba and Sr are wide enough to take in part of the neighbours' states, so their weight at the Fermi level can be too high.", "These states are calculated without spin–orbit coupling, which would split Ba 5p and Ir 5d."], "caution": "The crystal's structure or ground state is in some doubt; see the notes after the results.", "values": {"filled_shells": {"Ba 5p": {"electrons_per_atom": 6.0, "centre_eV": -14.15, "lower_mark_eV": -14.2, "upper_mark_eV": -14.1}, "Ir 5d": {"electrons_per_atom": 8.9, "centre_eV": -1.76, "lower_mark_eV": -2.0, "upper_mark_eV": -1.3}}, "states_at_the_fermi_level_per_eV_per_atom": 0.65, "mean_states_per_eV_per_atom_in_ranges_from_the_fermi_level": {"−1.5 to 0 eV": 0.77, "−0.3 to 0 eV": 0.62, "0 to 0.3 eV": 0.56, "0 to 1.5 eV": 0.97}, "shares_at_the_fermi_level_percent": {"Sr 4d": 47, "Ba 5d": 24, "Ir 5d": 4, "the rest": 24}, "states_at_the_fermi_level_per_eV_per_atom_of_its_element": {"Ba 5d": 0.77, "Sr 4d": 0.51, "Ir 5d": 0.14}}, "structure": {"cell": {"a": 8.54, "b": 7.46, "c": 7.089}, "sites": [["Ba", "2a", 0, 0.1811, 0], ["Sr", "2a", 0, 0.8094, 0.4705], ["Sr", "4b", 0.25, 0.3442, 0.4821], ["Ir", "2a", 0, 0.4939, 0.2269]], "relaxed_in": "r²SCAN+rVV10", "starting_structure": "a calculated one from the Alexandria database"}, "ground_state": {"method": "r²SCAN+rVV10", "program": "our DFT code", "energy_above_hull_meV_per_atom": 22, "magnetic_order": "none"}, "notes_on_the_results": {"notes": ["Within 1.5 eV of the Fermi level the density of states, per eV and atom and averaged over about 0.1 eV, is highest (1.55) at +1.20 eV. Within 1.5 eV of the Fermi level it is lowest (0.46) at −0.90 eV.", "The remaining notes are on the crystal's structure and ground state.", "Another structure of this formula, one from OQMD in space group P2_1, lies 6 meV per atom below the crystal."]}, "run_times": {"this_property": ["Our DFT code, r²SCAN+rVV10 single point with density of states, 2 runs (10 atoms, 100 k-points, 720-point k-mesh for the density of states): 84 s to 2.3 min each on 16 vCPUs.", "Of these, the runs added for the analysis of the shells (methods run: r²SCAN+rVV10) used 37 vCPU-minutes.", "Of these, the runs added for the analysis of the Fermi level (methods run: r²SCAN+rVV10) used 22 vCPU-minutes.", "A calculation may also rest on runs that weren't added for it."]}}